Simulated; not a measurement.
{"formula": "Cu2U3O8(CO3)2(OH)2·4H2O", "space_group": "P-1", "property": "effective masses", "method": {"name": "r²SCAN+rVV10 without spin–orbit coupling or phonons, as the bare bands' conductivity masses, averaged over each edge's carriers at 300 K", "program": "The DFT code and BoltzTraP2 26.3.1"}, "notes": ["A carrier's mass is the harmonic mean over directions.", "The distance to the next band is the least at one k-point, among the states within 0.1 eV of the edge.", "A density-of-states mass is that of one band with both spins which would hold as many carriers.", "The moments are held in their order, which a real crystal may have lost at 300 K. Another order, even of nearly the same energy, can halve or double a heavy mass.", "Values are capped at 50 mₑ. A heavier mass is only rough, and the interpolation's noise can make it far too light.", "In reality an actinide's 5f bands are much changed by spin–orbit coupling and by correlation, which are left out, so the figures for any edge that is made of them are only a rough guide.", "Coordinates of k are in the reciprocal axes of the conventional cell.", "The remaining notes are on the crystal's structure and ground state.", "Without a U, the gap in r²SCAN+rVV10 of a compound with moments on an open d shell can be several times too narrow.", "With spin–orbit coupling a gap in r²SCAN+rVV10 is usually too narrow, so it needn't be nearer the real one than the gap without.", "r²SCAN+rVV10 can choose the wrong magnetic order, or give one to a crystal that really has none."], "caution": "Some of these results are doubtful; see the notes after them.", "structure": {"cell": {"a": 6.905, "b": 7.709, "c": 7.724, "alpha": 89.93, "beta": 94.54, "gamma": 91.81}, "sites": [["Cu", "2i", 0.2641, 0.4939, 0.4967], ["U", "1a", 0, 0, 0], ["U", "2i", 0.4819, 0.8035, 0.862], ["H", "2i", 0.1658, 0.2211, 0.6685], ["H", "2i", 0.1841, 0.7728, 0.3199], ["H", "2i", 0.3247, 0.8218, 0.4871], ["H", "2i", 0.3672, 0.1848, 0.6013], ["H", "2i", 0.4721, 0.4599, 0.7583], ["C", "2i", 0.03, 0.3184, 0.2295], ["O", "2i", -0.0039, 0.8622, 0.1948], ["O", "2i", 0.0383, 0.4454, 0.3337], ["O", "2i", 0.1332, 0.7422, 0.8416], ["O", "2i", 0.1798, 0.239, 0.1859], ["O", "2i", 0.2503, 0.25, 0.5751], ["O", "2i", 0.2885, 0.7302, 0.4014], ["O", "2i", 0.3153, 0.9913, 0.0126], ["O", "2i", 0.4435, 0.9324, 0.6648], ["O", "2i", 0.4583, 0.5597, 0.68], ["O", "2i", 0.4833, 0.3268, 0.9456]], "relaxed_in": "r²SCAN+rVV10", "starting_structure": "a calculated one from the Materials Project"}, "values": {"electron_mass_mₑ": 27, "electron_masses_by_direction_mₑ": {"at 5° from [111]": 12, "at 16° from [1−10]": 50, "at 15° from [01−1]": "over 50"}, "electron_mass_within_layers_mₑ": 19, "electron_density_of_states_mass_mₑ": 15, "effective_density_of_conduction_states_at_300_K_per_cm3": 1.4e+21, "conduction_bottom_at": "Γ", "distance_to_the_next_conduction_band_of_its_spin_eV": 0.0, "distance_to_the_conduction_bottom_of_the_other_spin_eV": 0.05, "hole_mass_mₑ": 10, "hole_masses_by_direction_mₑ": {"at 2° from [1−1−1]": 4.9, "at 28° from [111]": 12, "at 2° from [01−1]": "over 50"}, "hole_mass_within_layers_mₑ": 6.9, "hole_density_of_states_mass_mₑ": 6.4, "effective_density_of_valence_states_at_300_K_per_cm3": 4.1e+20, "valence_top_at": "zone-boundary point k = (0.5, 0, 0)", "distance_to_the_next_valence_band_of_its_spin_eV": 0.04, "distance_to_the_valence_top_of_the_other_spin_eV": 0.19}, "ground_state": {"method": "r²SCAN+rVV10", "program": "dft", "energy_above_hull_meV_per_atom": 4, "magnetic_order": "ferromagnetic", "kind_of_order_is_decided_in_this_method": false}, "notes_on_the_results": {"notes": ["Electrons, whose edge lies at Γ: 11.8 mₑ at 5° from [111], 49.5 at 16° from [1−10] and 140 at 15° from [01−1], with a harmonic mean of 26.8. Within the layers the mass runs from 11.9 mₑ at 5° from [111] to 52 at 21° from [1−1−1], with a harmonic mean of 19.3, or 19.2 with the heavier counted as 50. Their density-of-states mass, that of one band with both spins which would hold as many carriers as all their valleys do, is 14.7 mₑ. At the edge's own wavevector, the next band of its spin lies 0.04 eV higher. Among the states within 0.1 eV of the edge, that vertical distance falls to zero. The other spin's edge lies about 0.05 eV higher.", "Holes, whose edge lies at the zone-boundary point k = (0.5, 0, 0): 4.94 mₑ at 2° from [1−1−1], 11.5 at 28° from [111] and 840 at 2° from [01−1], with a harmonic mean of 10.3. Within the layers the mass runs from 4.94 mₑ at 2° from [1−1−1] to 11.5 at 28° from [111], with a harmonic mean of 6.91. Their density-of-states mass, that of one band with both spins which would hold as many carriers as all their valleys do, is 6.43 mₑ. At the edge's own wavevector, the next band of its spin lies 0.37 eV lower. Among the states within 0.1 eV of the edge, that vertical distance falls to about 0.04 eV. The other spin's edge lies about 0.19 eV lower.", "HSE06 puts the conduction bottom at zone-boundary point k = (0, 0, 0.5), so the electrons' masses may differ from these.", "HSE06 puts the valence top in the other spin, so the holes' masses may differ from these.", "The gap of these bands, 1.67 eV, is well under HSE06's, 3.88, but HSE06 can overstate the gaps of such compounds, so either may be the nearer.", "A check of the slopes at some points suggests that the interpolation makes the electrons about 11% too heavy.", "The remaining notes are on the crystal's structure and ground state.", "The magnetic order is undecided, since the lowest states are too close to rank with confidence.", "The gap depends on the order: in r²SCAN+rVV10 and on the same k-points, another state, with opposed spins and no net moment, has a gap that is 0.08 eV wider."], "on_the_method": {"known_error": "We have no test on magnets or on bands as narrow as its electrons' and holes', whose masses depend strongly on the functional, and whose real carriers often hop as small polarons."}}, "run_times": {"this_property": ["r²SCAN+rVV10 single point with band energies, 5 runs (37 atoms, 120 k-points, spin-polarised): from 2.0 min (bands at 20 k-points) to 3.7 min (bands at 320 k-points) on 16 vCPUs, summing to 15 min.", "BoltzTraP2, band interpolation and Boltzmann transport (37 atoms, 19 bands, 354 irreducible k-points): 8 s on 4 vCPUs (Intel Xeon).", "Together these used 3.9 vCPU-hours."]}}